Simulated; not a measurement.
{"formula": "CsPbAsO4", "space_group": "P2_1/m", "property": "spin–orbit splittings at the band edges", "method": {"name": "r²SCAN with spin–orbit coupling", "program": "dft", "known_error": "In our tests on 11 semiconductors with no atom heavier than tellurium, r²SCAN's split-off energies were typically 5% under the measured ones (in Carrier and Wei, arXiv:cond-mat/0403409), while its gaps are usually too narrow, and its spin splittings have had only one test against measurement (Sakano et al., arXiv:1205.3005)."}, "notes": ["The bands, and so the gap, were made self-consistent with spin–orbit coupling, with no atom moved.", "The crystal has an inversion, which with time reversal keeps every level twofold, so no band's spins are split.", "Coordinates of k are in the reciprocal axes of the conventional cell.", "The remaining notes are on the crystal's structure and ground state.", "The gap in r²SCAN is typically 20 to 30% too narrow, by our tests.", "With spin–orbit coupling a gap in r²SCAN is usually too narrow, so it needn't be nearer the real one than the gap without."], "caution": "The crystal's structure or ground state is in some doubt; see the notes after the results.", "structure": {"cell": {"a": 6.554, "b": 6.004, "c": 8.106, "beta": 111.72}, "sites": [["Cs", "2e", 0.1963, 0.25, 0.4604], ["Pb", "2e", 0.2837, 0.25, 0.9967], ["As", "2e", 0.7668, 0.25, 0.8188], ["O", "2e", 0.9143, 0.25, 0.6882], ["O", "2e", 0.9483, 0.25, 0.0346], ["O", "4f", 0.3977, 0.5214, 0.2165]], "relaxed_in": "r²SCAN", "starting_structure": "a calculated one from the Alexandria database"}, "values": {"r²SCAN_gap_without_the_coupling_eV": 3.98, "r²SCAN_gap_with_the_coupling_eV": 3.75, "valence_top_at": "near k = (0.5, 0.29, 0)", "conduction_bottom_at": "near k = (0.5, 0.37, −0.5)", "valence_spin_splitting_meV": 0, "valence_spin_splitting_coefficient_α_eV_Å": 0, "conduction_spin_splitting_meV": 0, "conduction_spin_splitting_coefficient_α_eV_Å": 0}, "ground_state": {"method": "r²SCAN", "program": "dft", "energy_above_hull_meV_per_atom": 18, "magnetic_order": "none"}, "notes_on_the_results": {"notes": ["Without the coupling, neither edge is a threefold level that lies clear of the other bands, so no split-off energy is given.", "The remaining notes are on the crystal's structure and ground state.", "The crystal lies 18 meV per atom above another structure of this formula, one built by analogy with a form of CsPbPO₄, in space group Pnma."]}, "run_times": {"this_property": ["r²SCAN+SOC single point with band energies (14 atoms, 36 k-points, with a search for the band edges over many further k-points): 12 s on 16 vCPUs (Intel Xeon)."]}}